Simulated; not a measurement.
{"material": "Fddd TiSi₂(010) on R32 Ni₃Se₂(10-11)", "family": "joints between two conductors", "design": {"substrate": "Ni3Se2", "film": "TiSi2", "fit": 1}, "method": "One abrupt interface between two stoichiometric slabs in vacuum, at 0 K, with the film strained to the substrate. Indices are on the axes of each space group's standard setting. Each crystal was relaxed beforehand in r²SCAN+rVV10 in VASP. The learned potential PET-MAD ranked its faces and endings, and with D3 chose the arrangement, and but for magnetic metals and some other magnets set the film's thinning and inner displacements and each slab's far face, which DFT holds as they are. r²SCAN+rVV10 in our DFT code (PAW, 480 eV, dipole correction) relaxed up to 6 Å on each side of the interface, and the same atoms of each slab alone, for up to three pairs of endings. The values are those of the pair with the highest work of separation less the cost of its two cuts, which is the potential's less what the bare slabs gain in DFT.", "check_against_measurements": {"summary": "The works were compared with published values for 30 pairs. The 6 pairs of solid elements, whose values rest on estimated surface energies, were 0.27 J/m² off (root mean square), but the 24 of a metal on a carbide, nitride or boride, mostly measured as liquid drops and then raised by 28% (the median by which the solid metals' calculated surface energies exceed their liquids' measured surface tensions), were 1.3 J/m² too high on average, and their differences hardly beat predicting none (1.15 against 1.26 J/m²). The work functions of 41 faces, nearly all of elements, were 0.31 eV off, and 0.11 eV too low on average. Works between other compounds, and the distance, are unchecked. About a fifth of the library was added after this comparison: most of its magnets, ordered alloys and semimetals, every crystal of over 24 atoms, and those with Pr, Nd or a noble gas.", "properties": {"work of separation": {"bar": "missed, with an error in a change of 1.18 J/m², against a bar of 0.45 and 1.44 for predicting no change", "least_change_taken_as_resolved": "1.45 J/m²"}, "contact potential": {"bar": "missed, with an error in a change of 0.41 eV, against a bar of 0.30 and 0.82 for predicting no change", "least_change_taken_as_resolved": "0.45 eV"}}}, "warnings": ["Nothing tests whether the two crystals would react, or whether this interface could be grown. Other faces, endings or oxygen contents can give very different values."], "caution": "Some of these results are doubtful; see the notes after them.", "substrate": {"formula": "Ni3Se2", "space_group": "R32", "lattice_lengths_A": [5.96, 5.96, 7.173], "face": "(10-11)", "cells_in_the_ending": 1, "outer_planes_before_relaxing": "NiSe, Ni at 1.1 Å, NiSe at 2.1 Å", "bare_work_function_eV": 4.64}, "film": {"formula": "TiSi2", "space_group": "Fddd", "lattice_lengths_A": [4.777, 8.226, 8.508], "face": "(010)", "cells_in_the_ending": 1, "outer_planes_before_relaxing": "Si, Ti at 0.7 Å, Si at 1.4 Å, Si at 2.1 Å", "note": "The lattice lengths are the unstrained crystal's, and the bare levels the strained film's.", "bare_work_function_eV": 4.55}, "fit": "5 cells of TiSi₂(010) on 6 of Ni₃Se₂(10-11), with [30-1] along [1-10-1], in 105.3 Å² and 180 atoms; the film is strained by +3.2% and +0.4% in the plane and −0.2% along its normal", "values": {"work_of_separation_J_per_m2": 2.06, "shortest_distance_across_A": 2.18, "contact_potential_eV": -0.09}, "standard_errors": {}, "definitions": {"work_of_separation_J_per_m2": "The energy to part the interface into two relaxed slabs, with the film still strained.", "shortest_distance_across_A": "The shortest distance between an atom of the substrate and one of the film.", "contact_potential_eV": "The film's work function less the substrate's, on the bare faces that join."}, "search": ["the learned potential PET-MAD, with D3's dispersion, relaxed 32 placings, and has a work of separation of 2.44 J/m² for this one", "Ni₃Se₂ ends, before relaxing and in one cell of its face, in NiSe, Ni at 1.1 Å, NiSe at 2.1 Å", "TiSi₂ ends, before relaxing and in one cell of its face, in Si, Ti at 0.7 Å, Si at 1.4 Å, Si at 2.1 Å"], "other_endings": [], "bonding": "shortest distance across 2.18 Å (Si–Ni, the film's atom first); contacts within 1.17 times their covalent radii and 0.7 Å of both atoms' shortest: Si–Ni 15.2 per nm² at 2.18–2.48 Å, Ti–Se 5.7 per nm² at 2.44–2.70 Å, Si–Se 2.8 per nm² at 2.51–2.67 Å, Ti–Ni 9.5 per nm² at 2.73–3.07 Å", "structure": {"cell_A": [[-8.38, 0.0, 0.0], [-4.045, -12.569, 0.0], [0.0, 0.0, 38.4]], "symbols": "Se Ni Ni Ni Se Se Ni Ni Ni Se Se Ni Ni Ni Se Se Ni Ni Ni Se Se Ni Ni Ni Se Se Ni Ni Ni Se Se Ni Ni Ni Se Se Ni Ni Ni Se Se Ni Ni Ni Se Se Ni Ni Ni Se Se Ni Ni Ni Se Se Ni Ni Ni Se Se Ni Ni Ni Se Se Ni Ni Ni Se Se Ni Ni Ni Se Se Ni Ni Ni Se Se Ni Ni Ni Se Se Ni Ni Ni Se Si Ti Si Si Ti Si Si Ti Si Si Ti Si Si Ti Si Si Ti Si Si Ti Si Si Ti Si Si Ti Si Si Ti Si Si Ti Si Si Ti Si Si Ti Si Si Ti Si Si Ti Si Si Ti Si Si Ti Si Si Ti Si Si Ti Si Si Ti Si Si Ti Si Si Ti Si Si Ti Si Si Ti Si Si Ti Si Si Ti Si Si Ti Si Si Ti Si Si Ti Si Si Ti Si", "substrate_atoms": 90, "positions_from_the_learned_potential_A": [[-7.33, -7.52, 7.55], [-4.09, -5.44, 7.86], [-5.23, -7.49, 8.69], [-7.36, -4.22, 9.79], [-5.3, -5.38, 9.81], [-7.27, -7.34, 11.84], [-4.19, -5.28, 11.87], [-5.19, -7.39, 12.91], [-7.3, -4.23, 13.91], [-5.25, -5.34, 14.02], [-7.22, -7.3, 16.11], [-4.17, -5.26, 16.21], [-4.95, -7.31, 17.56], [-7.29, -6.89, 18.61], [-5.57, -5.25, 18.46], [-7.38, -3.33, 7.55], [-4.13, -1.25, 7.86], [-5.28, -3.3, 8.69], [-7.4, -0.03, 9.79], [-5.35, -1.19, 9.81], [-7.32, -3.15, 11.84], [-4.23, -1.09, 11.87], [-5.24, -3.2, 12.91], [-7.36, -0.01, 13.91], [-5.32, -1.12, 13.97], [-7.13, -3.12, 15.96], [-4.27, -1.14, 16.09], [-5.18, -3.18, 17.34], [-7.59, -4.22, 18.1], [-5.52, -1.13, 18.5], [-3.14, -7.52, 7.55], [-8.28, -5.44, 7.86], [-9.42, -7.49, 8.69], [-3.17, -4.22, 9.79], [-9.49, -5.38, 9.81], [-3.08, -7.34, 11.84], [-8.38, -5.28, 11.87], [-9.38, -7.39, 12.91], [-3.18, -4.26, 13.92], [-9.46, -5.33, 13.95], [-3.09, -7.35, 16.03], [-8.28, -5.28, 15.91], [-9.7, -7.4, 17.75], [-3.29, -9.42, 18.6], [-9.7, -5.09, 17.73], [-3.19, -3.33, 7.55], [-8.32, -1.25, 7.86], [-1.09, -3.3, 8.69], [-3.21, -0.03, 9.79], [-1.16, -1.19, 9.81], [-3.13, -3.15, 11.84], [-8.42, -1.09, 11.87], [-1.05, -3.2, 12.91], [-3.2, -0.07, 13.94], [-1.1, -1.11, 13.97], [-3.23, -3.15, 15.91], [-8.23, -1.01, 15.95], [-9.37, -3.12, 16.58], [-3.34, -4.54, 18.69], [-1.08, -1.21, 17.82], [-7.28, -11.7, 7.55], [-4.04, -9.63, 7.86], [-5.18, -11.68, 8.69], [-7.31, -8.41, 9.79], [-5.25, -9.57, 9.81], [-7.22, -11.53, 11.84], [-4.14, -9.47, 11.87], [-5.14, -11.58, 12.91], [-7.27, -8.4, 13.97], [-5.21, -9.5, 14.01], [-7.26, -11.65, 16.03], [-4.17, -9.44, 16.17], [-5.23, -11.57, 17.24], [-3.26, -0.23, 18.41], [-5.85, -9.44, 17.91], [-11.47, -11.7, 7.55], [-8.23, -9.63, 7.86], [-9.37, -11.68, 8.69], [-3.12, -8.41, 9.79], [-9.44, -9.57, 9.81], [-11.41, -11.53, 11.84], [-8.33, -9.47, 11.87], [-9.33, -11.58, 12.91], [-3.11, -8.43, 13.96], [-9.38, -9.49, 14.0], [-11.39, -11.48, 16.01], [-8.19, -9.45, 16.05], [-9.34, -11.78, 17.17], [-11.55, -12.31, 18.37], [-9.48, -9.69, 17.93], [-4.5, -3.33, 30.85], [-1.15, -3.29, 30.28], [-3.22, -1.92, 29.44], [-3.23, -4.53, 29.1], [-5.35, -3.25, 28.28], [-1.13, -3.26, 27.56], [-3.26, -2.01, 26.94], [-3.23, -4.51, 26.3], [-5.34, -3.26, 25.55], [-1.15, -3.26, 24.96], [-3.26, -1.99, 24.23], [-3.23, -4.52, 23.57], [-5.34, -3.25, 22.97], [-1.18, -3.26, 22.24], [-7.39, -4.51, 21.6], [-3.27, -4.53, 21.0], [-5.45, -3.3, 20.15], [-8.45, -3.24, 19.85], [-8.66, -5.85, 30.85], [-5.31, -5.81, 30.28], [-7.38, -4.43, 29.44], [-7.39, -7.04, 29.1], [-9.51, -5.77, 28.28], [-5.3, -5.77, 27.56], [-7.42, -4.52, 26.94], [-7.39, -7.03, 26.3], [-9.5, -5.77, 25.55], [-5.31, -5.77, 24.96], [-7.42, -4.53, 24.24], [-7.39, -7.05, 23.54], [-9.49, -5.78, 22.93], [-5.28, -5.76, 22.29], [-3.22, -7.0, 21.47], [-7.23, -6.81, 20.96], [-9.5, -5.78, 20.13], [-3.2, -7.1, 19.08], [-8.6, -10.87, 30.85], [-5.25, -10.84, 30.28], [-7.32, -9.46, 29.44], [-7.33, -12.07, 29.1], [-9.45, -10.8, 28.28], [-5.24, -10.8, 27.56], [-7.36, -9.55, 26.94], [-7.34, -12.06, 26.3], [-9.44, -10.8, 25.55], [-5.25, -10.8, 24.96], [-7.36, -9.55, 24.18], [-7.33, -12.05, 23.51], [-9.44, -10.78, 22.93], [-5.25, -10.81, 22.13], [-11.48, -12.01, 21.41], [-7.37, -12.12, 20.77], [-9.49, -10.85, 20.11], [-4.55, -10.99, 19.62], [-4.44, -8.36, 30.85], [-9.47, -8.32, 30.28], [-3.16, -6.95, 29.44], [-3.17, -9.56, 29.1], [-5.29, -8.28, 28.28], [-9.46, -8.28, 27.56], [-3.2, -7.03, 26.94], [-3.17, -9.54, 26.3], [-5.28, -8.28, 25.55], [-9.47, -8.29, 24.96], [-3.21, -7.04, 24.21], [-3.18, -9.55, 23.55], [-5.28, -8.31, 22.93], [-9.45, -8.28, 22.2], [-7.37, -9.66, 21.39], [-3.1, -9.44, 20.96], [-5.31, -8.37, 20.15], [-8.63, -8.28, 19.76], [-0.34, -0.82, 30.85], [-5.36, -0.78, 30.28], [-11.48, -11.97, 29.44], [-7.45, -2.02, 29.1], [-1.18, -0.74, 28.28], [-5.35, -0.74, 27.56], [-11.52, -12.06, 26.94], [-7.45, -2.0, 26.3], [-1.18, -0.74, 25.55], [-5.37, -0.74, 24.96], [-11.52, -12.05, 24.2], [-7.46, -2.02, 23.61], [-1.18, -0.73, 22.95], [-5.37, -0.71, 22.3], [-3.31, -1.97, 21.6], [-7.34, -1.79, 21.2], [-1.19, -0.85, 20.23], [-3.2, -2.37, 19.3]], "relaxed_positions_A": [[-7.33, -7.52, 7.55], [-4.09, -5.44, 7.86], [-5.23, -7.49, 8.69], [-7.36, -4.22, 9.79], [-5.3, -5.38, 9.81], [-7.27, -7.34, 11.84], [-4.19, -5.28, 11.87], [-5.19, -7.39, 12.91], [-7.3, -4.21, 13.89], [-5.25, -5.34, 14.02], [-7.32, -7.24, 16.11], [-4.16, -5.24, 16.23], [-4.84, -7.34, 17.59], [-7.16, -6.96, 18.65], [-5.49, -5.26, 18.37], [-7.38, -3.33, 7.55], [-4.13, -1.25, 7.86], [-5.28, -3.3, 8.69], [-7.4, -0.03, 9.79], [-5.35, -1.19, 9.81], [-7.32, -3.15, 11.84], [-4.23, -1.09, 11.87], [-5.24, -3.2, 12.91], [-7.38, 0.0, 13.9], [-5.31, -1.11, 13.98], [-7.15, -3.11, 15.95], [-4.27, -1.12, 16.11], [-5.23, -3.15, 17.29], [-7.55, -4.27, 18.09], [-5.44, -1.14, 18.52], [-3.14, -7.52, 7.55], [-8.28, -5.44, 7.86], [-9.42, -7.49, 8.69], [-3.17, -4.22, 9.79], [-9.49, -5.38, 9.81], [-3.08, -7.34, 11.84], [-8.38, -5.28, 11.87], [-9.38, -7.39, 12.91], [-3.2, -4.24, 13.93], [-9.48, -5.31, 13.93], [-3.06, -7.31, 16.02], [-8.34, -5.18, 15.9], [-9.52, -7.37, 17.64], [-3.35, -9.57, 18.63], [-9.7, -5.08, 17.75], [-3.19, -3.33, 7.55], [-8.32, -1.25, 7.86], [-1.09, -3.3, 8.69], [-3.21, -0.03, 9.79], [-1.16, -1.19, 9.81], [-3.13, -3.15, 11.84], [-8.42, -1.09, 11.87], [-1.05, -3.2, 12.91], [-3.21, -0.07, 13.94], [-1.11, -1.11, 13.95], [-3.23, -3.13, 15.94], [-8.25, -1.01, 15.93], [-9.37, -3.07, 16.64], [-3.33, -4.42, 18.63], [-0.99, -1.17, 17.87], [-7.28, -11.7, 7.55], [-4.04, -9.63, 7.86], [-5.18, -11.68, 8.69], [-7.31, -8.41, 9.79], [-5.25, -9.57, 9.81], [-7.22, -11.53, 11.84], [-4.14, -9.47, 11.87], [-5.14, -11.58, 12.91], [-7.28, -8.38, 13.98], [-5.2, -9.49, 14.01], [-7.25, -11.65, 16.07], [-4.12, -9.42, 16.19], [-5.1, -11.52, 17.31], [-3.17, -0.12, 18.4], [-5.96, -9.38, 17.78], [-11.47, -11.7, 7.55], [-8.23, -9.63, 7.86], [-9.37, -11.68, 8.69], [-3.12, -8.41, 9.79], [-9.44, -9.57, 9.81], [-11.41, -11.53, 11.84], [-8.33, -9.47, 11.87], [-9.33, -11.58, 12.91], [-3.1, -8.41, 13.97], [-9.36, -9.48, 14.01], [-11.4, -11.49, 15.98], [-8.13, -9.43, 16.09], [-9.39, -11.81, 17.2], [-11.48, -12.2, 18.74], [-9.58, -9.68, 17.87], [-4.49, -3.33, 30.93], [-1.14, -3.3, 30.36], [-3.21, -1.92, 29.51], [-3.22, -4.53, 29.18], [-5.34, -3.26, 28.36], [-1.13, -3.26, 27.63], [-3.25, -2.01, 27.02], [-3.22, -4.52, 26.37], [-5.33, -3.26, 25.62], [-1.14, -3.26, 25.04], [-3.25, -1.99, 24.28], [-3.22, -4.51, 23.62], [-5.33, -3.26, 22.98], [-1.15, -3.27, 22.26], [-7.37, -4.56, 21.62], [-3.25, -4.54, 20.97], [-5.43, -3.31, 20.13], [-8.4, -3.29, 19.85], [-8.65, -5.85, 30.93], [-5.3, -5.81, 30.36], [-7.37, -4.44, 29.51], [-7.38, -7.05, 29.18], [-9.5, -5.77, 28.36], [-5.29, -5.77, 27.63], [-7.41, -4.52, 27.02], [-7.38, -7.03, 26.37], [-9.49, -5.77, 25.62], [-5.3, -5.77, 25.04], [-7.41, -4.53, 24.28], [-7.38, -7.04, 23.6], [-9.49, -5.77, 22.95], [-5.26, -5.76, 22.32], [-3.23, -7.0, 21.46], [-7.19, -6.86, 20.98], [-9.48, -5.82, 20.15], [-3.08, -7.32, 19.08], [-8.59, -10.88, 30.93], [-5.24, -10.84, 30.36], [-7.31, -9.46, 29.51], [-7.32, -12.07, 29.18], [-9.44, -10.8, 28.36], [-5.23, -10.8, 27.63], [-7.35, -9.55, 27.02], [-7.33, -12.06, 26.37], [-9.43, -10.8, 25.62], [-5.24, -10.8, 25.04], [-7.35, -9.54, 24.24], [-7.33, -12.05, 23.57], [-9.43, -10.78, 22.92], [-5.23, -10.8, 22.2], [-11.46, -12.02, 21.22], [-7.37, -12.1, 20.8], [-9.44, -10.8, 20.11], [-4.85, -10.95, 19.63], [-4.43, -8.36, 30.93], [-9.46, -8.32, 30.36], [-3.15, -6.95, 29.51], [-3.16, -9.56, 29.18], [-5.28, -8.28, 28.36], [-9.45, -8.29, 27.63], [-3.19, -7.04, 27.02], [-3.16, -9.54, 26.37], [-5.27, -8.29, 25.62], [-9.46, -8.29, 25.04], [-3.19, -7.03, 24.25], [-3.17, -9.55, 23.6], [-5.27, -8.3, 22.95], [-9.45, -8.28, 22.21], [-7.35, -9.64, 21.44], [-3.12, -9.51, 20.98], [-5.3, -8.39, 20.14], [-8.64, -8.27, 19.72], [-0.33, -0.82, 30.93], [-5.35, -0.78, 30.36], [-11.47, -11.98, 29.51], [-7.44, -2.02, 29.18], [-1.17, -0.74, 28.36], [-5.34, -0.75, 27.63], [-11.51, -12.06, 27.02], [-7.44, -2.0, 26.37], [-1.17, -0.75, 25.62], [-5.36, -0.75, 25.04], [-11.5, -12.05, 24.24], [-7.44, -2.0, 23.64], [-1.17, -0.74, 22.98], [-5.36, -0.72, 22.32], [-3.3, -2.0, 21.61], [-7.31, -1.82, 21.2], [-1.19, -0.85, 20.28], [-3.17, -2.3, 19.28]], "largest_force_eV_per_A": 0.053}, "notes_on_the_results": {"warnings": ["The joined cell has rearranged, moving an atom of Ni in Ni₃Se₂ by 1.5 Å and an atom of Si in TiSi₂ by 2.7 Å, and another search could end elsewhere."]}, "run_times": ["structure search with the learned potential PET-MAD and D3 (180 atoms): 410 s on 16 vCPUs (AMD EPYC).", "r²SCAN+rVV10 relaxation of a slab in our DFT code, 3 runs (90 to 180 atoms): 84 to 408 s each on 16 vCPUs (AMD EPYC, Intel Xeon).", "r²SCAN+rVV10 single point of a slab in our DFT code (180 atoms): 207 s on 60 vCPUs (AMD EPYC).", "r²SCAN+rVV10 single point of a slab in our DFT code, 2 runs (90 atoms): 86 to 155 s each on 16 vCPUs (AMD EPYC)."]}